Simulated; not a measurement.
{"formula": "Ba3AlF9", "space_group": "Pnma", "property": "band gap", "method": {"name": "HSE06, without phonons or spin–orbit coupling, but for the values that name the coupling", "program": "dft"}, "values": {"band_gap_eV": 8.95, "gap_type": "direct", "valence_top_at": "Γ", "conduction_bottom_at": "Γ", "least_direct_gap_eV": 8.95, "band_gap_with_spin_orbit_eV": 8.96}, "structure": {"cell": {"a": 10.072, "b": 5.543, "c": 14.835}, "sites": [["Ba", "4c", 0.053, 0.25, 0.1015], ["Ba", "4c", 0.1699, 0.25, 0.5429], ["Ba", "4c", 0.2653, 0.25, 0.8202], ["Al", "4c", 0.4788, 0.25, 0.1682], ["F", "4c", 0.1381, 0.25, 0.275], ["F", "4c", 0.3281, 0.25, 0.1011], ["F", "4c", 0.3601, 0.25, 0.6523], ["F", "8d", 0.0458, 0.0179, 0.4071], ["F", "8d", 0.0812, 0.5192, 0.7413], ["F", "8d", 0.1491, 0.0032, 0.9567]], "relaxed_in": "r²SCAN", "starting_structure": "a measured one from the Crystallography Open Database"}, "ground_state": {"method": "r²SCAN", "program": "dft", "energy_above_hull_meV_per_atom": 8, "band_gap_eV": 7.67, "magnetic_order": "none"}, "notes_on_the_results": {"notes": ["The gap with spin–orbit coupling is HSE06's, plus the 0.01 eV that the coupling adds to the gap in r²SCAN on this structure."], "on_the_method": {"known_error": "In our tests on 19 halides to which it gave over 6 eV, HSE06 was 2 eV narrower than the measured gap on average."}}, "run_times": {"this_property": ["HSE06 single point with band energies (52 atoms, 8 k-points, bands at 4 k-points): 57 s on 32 vCPUs (AMD EPYC).", "r²SCAN+SOC single point with band energies (52 atoms, 12 k-points, with a search for the band edges over many further k-points): 63 s on 16 vCPUs (AMD EPYC).", "Together these used 47 vCPU-minutes.", "Of these, the runs added for a study of the band edges with spin–orbit coupling (methods run: r²SCAN+SOC) used 17 vCPU-minutes.", "A calculation may also rest on runs that weren't added for it."]}}